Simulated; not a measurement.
{"molecule": "Zr(NEtMe)2", "what": "How bis(ethylmethylamido)zirconium ionises, takes up an electron and breaks into ions, in the gas", "formula": "C6H16N2Zr", "ligands": {"NEtMe": "ethylmethylamido"}, "about": "Each species is calculated as one molecule in vacuum, in its lowest form found. Molecules are chosen to fill series, and some have never been made.", "series": ["The ions of M(NEtMe)2, in the gas", "The ions of ZrX2, in the gas", "The ions of Zr(NEtMe)ₙ, in the gas", "Ions by the loss of NEtMe from M(NEtMe)2, in the gas", "Ions by the loss of X from ZrX2, in the gas", "Ions by the loss of NEtMe from Zr(NEtMe)ₙ, in the gas"], "method": {"program": "PySCF 2.15.1, with density fitting. Our own code converges most of its orbitals, by direct minimisation, moves the atoms, and does some of its sums in a faster order.", "structures": "Relaxed in ωB97X-D3(BJ) and def2-TZVP (def2-SVP on C and H past 12 atoms), with core potentials beyond Kr, and with diffuse s and p functions for an anion. Differences of its forces gave the harmonic vibrations. Hirshfeld's charges and spins rest on spherical, spin-restricted Hartree–Fock atoms in their ground configurations, with fractional fillings.", "search": "A neutral's shapes, conformers and spins were searched with the learned potential OrbMol-v2, and then with DFT. Each ion was relaxed in its likely spins, first in def2-SVP, from the neutral's structure, from forms that the potential proposed and, with up to 8 atoms, from stretched and bent ones. It's the lowest form that any start reached, even if its bonds changed. Other isomers weren't searched for, and may lie lower.", "energies": "Differences of single points on those structures, with all electrons and scalar relativity (X2C), in x2c-TZVPPall with diffuse s, p and d functions (on H, x2c-TZVPall with a diffuse s). Each electronic state is the lowest found in ωB97X-D3(BJ), and the other methods start from it. Open shells are unrestricted, and so is a singlet where that was found to lower it. The main method is ωB97M-V, whose VV10 term is added after convergence, and B2GP-PLYP is a double hybrid. Each species has the spin that is lowest in ωB97M-V, unless all three other functionals put another lower. PBE0, and r²SCAN more so, tend to spread a hole or an extra electron too widely, which makes such ions too stable. An anion counts only if it holds its electron, in ωB97M-V and at its own structure, since the energy of one that doesn't depends on the basis.", "shared_terms": "Every method's value includes the same spin–orbit shift, from two-component X2C with Boettger's screening, in a split-valence basis, with 30% exact and 70% non-collinear Slater exchange, whose spin part is scaled where a transition metal's spin would otherwise change. In tests that scaling itself lowered a state by up to 0.14 eV (2% of an ionisation energy), and which states had it isn't recorded. The shift can also miss much of a degenerate level's lowering, which matters most in small radicals of heavy metals. Adiabatic values and thresholds are for 0 K, with the same unscaled zero-point energies. Vertical ones have none. An affinity is positive where the anion lies below the neutral.", "neutrals_whose_search_was_refined_in_PBE0-D3(BJ)_in_dft": ["NEtMe"]}, "checks_against_measurements": ["On 24 measured vertical ionisation energies of transition metals' compounds (d⁰ and d¹⁰ halides and oxides, metallocenes and two carbonyls), ωB97M-V is off by a mean of 0.22 eV (2.3%), which passes the limit of 5% that was set beforehand, as do its trends. It had no case like this one, so this counts as unchecked.", "On 23 measured adiabatic ionisation energies of transition metals' compounds (small oxides, carbonyls, Cp compounds and three monofluorides), ωB97M-V is off by a mean of 0.22 eV (2.9%), which passes the limit of 5% that was set beforehand, as do its trends. It had no case like this one, so this counts as unchecked.", "On 36 measured adiabatic electron affinities of transition metals' compounds (mostly oxides and carbonyls, with only two halides), ωB97M-V is off by a mean of 0.20 eV (9.8%), which passes the limit of 12% that was set beforehand, as do its trends. It had no case like this one, so this counts as unchecked.", "On 14 measured vertical detachment energies (two thirds of them of metal halides' closed-shell anions), ωB97M-V is off by a mean of 0.13 eV (2.7%), but that is too few to judge. It gave no value for 1 more. Its mean signed error is -2.0%, and its largest is 0.22 eV. Its differences between related molecules are 17% off, and 5 of the 5 that are clearly not zero have the right sign. The other methods' mean errors are PBE0-D3(BJ) 11.1% on 14, r²SCAN-D4 15.0% on 14, B2GP-PLYP-D3(BJ) 5.4% on 14, CCSD(T) 1.2% on 14.", "On 16 measured thresholds of dissociative ionisation (of halomethanes, three hydrides and three carbonyls), ωB97M-V is off by a mean of 0.25 eV (2.1%), which passes the limit of 3% that was set beforehand, as do its trends. It had no case like this one, so this counts as unchecked.", "Vertical affinities and the other thresholds have no check of their own."], "check_of_the_search": "120 of these molecules, of up to 25 atoms, were drawn at random and calculated again from other starts, with twice the search. Of 63 main-group ones, 59 kept their ionisation energies and adiabatic affinity within 0.05 eV (about 0.5% of an ionisation energy), and in 1 a value changed by over 0.2 eV or only one search found the ion. Of 57 with a transition metal, 54 kept their ionisation energies and adiabatic affinity within 0.05 eV (about 0.5% of an ionisation energy), and in none a value changed by over 0.2 eV or only one search found the ion.", "check_in_a_second_code": "Psi4 1.11 repeated ωB97M-V's single points for 56 small molecules drawn at random, from its own first guess and with no search for the electronic state. Of 99 adiabatic ionisation energies and affinities, 88 agree within 0.02 eV (about 0.2% of an ionisation energy, or 1% of an affinity), and 9 differ by over 0.1 eV. In 8 of those Psi4's total energies are the higher, as they would be if it stopped in a higher state. The median difference is 0.3 meV. ", "doubts": ["Some of these results are doubtful; see the notes after them."], "ionisation": {"vertical_ionisation_energy": {"eV": {"ωB97M-V": 5.54, "PBE0-D3(BJ)": 5.46, "r²SCAN-D4": 5.45, "B2GP-PLYP-D3(BJ)": 5.49}, "agreement": "They agree on its sign, and span 0.09 eV (2% of ωB97M-V's).", "of_which_eV": {"spin–orbit": 0.0}}, "adiabatic_ionisation_energy": {"the_ion_is": "rearranged", "eV": {"ωB97M-V": 5.06, "PBE0-D3(BJ)": 4.99, "r²SCAN-D4": 5.01, "B2GP-PLYP-D3(BJ)": 4.94}, "agreement": "They agree on its sign, and span 0.12 eV (2% of ωB97M-V's).", "of_which_eV": {"zero-point": 0.03, "spin–orbit": 0.0}}, "the_ion's_relaxation_from_the_neutral's_structure_in_ωB97M-V_eV": -0.51, "the_orbital_that_is_emptied_in_ωB97M-V": {"percent_on": {"Zr 4d": 47, "Zr 5s": 44, "beyond the free atoms' filled and partly filled shells": 4}, "rms_radius_Å": 1.9, "note": "One of the two states is a broken-symmetry singlet, which can make this orbital too local.", "without_that_electron_it_is_a": "doublet"}, "notes": ["Zr(NEtMe)2⁺ has 2 new Zr–C contacts at a bonding distance (2.63 Å).", "A spectrum is unlikely to show the adiabatic value, since that form is so unlike the neutral, and a barrier may lie between them.", "In the search's def2-SVP, the lowest form with the neutral's bonds is a doublet 0.5 eV higher, which may not be a minimum."]}, "attachment": {"vertical_electron_affinity": {"eV": {"ωB97M-V": 0.2, "PBE0-D3(BJ)": 0.23, "r²SCAN-D4": 0.23, "B2GP-PLYP-D3(BJ)": 0.14}, "agreement": "They agree on its sign, and span 0.09 eV (45% of ωB97M-V's).", "of_which_eV": {"spin–orbit": 0.0}}, "adiabatic_electron_affinity": {"eV": {"ωB97M-V": 0.36, "PBE0-D3(BJ)": 0.33, "r²SCAN-D4": 0.34, "B2GP-PLYP-D3(BJ)": 0.3}, "agreement": "They agree on its sign, and span 0.06 eV (17% of ωB97M-V's).", "of_which_eV": {"zero-point": 0.06, "spin–orbit": 0.0}}, "anion's_vertical_detachment_energy": {"eV": {"ωB97M-V": 0.49, "PBE0-D3(BJ)": 0.33, "r²SCAN-D4": 0.31, "B2GP-PLYP-D3(BJ)": 0.35}, "agreement": "They agree on its sign, and span 0.18 eV (37% of ωB97M-V's).", "of_which_eV": {"spin–orbit": 0.0}}, "the_ion's_relaxation_from_the_neutral's_structure_in_ωB97M-V_eV": -0.1, "the_extra_electron's_orbital_in_the_relaxed_anion_in_ωB97M-V": {"percent_on": {"Zr 5s": 57, "Zr 4d": 26, "beyond the free atoms' filled and partly filled shells": 12}, "rms_radius_Å": 2.8, "without_that_electron_it_is_a": "triplet"}}, "breaking": {"a_threshold_is": "The least energy that an electron has to bring, for two parts at rest in their lowest forms. An ion can appear later than that, since no barrier or rate of breaking is calculated, and attachment happens only at the molecule's resonances, which aren't calculated either. A negative threshold means that the step gives out energy. To break a bond into neutrals or an ion pair, an electron usually has to excite the molecule first, which can take several eV more than the energy given. Only the breaks that are listed were calculated, and another, such as one within a ligand or the loss of H2 or HX, may need less.", "breaks": [{"parts": [{"species": "Zr(NEtMe)", "name": "(ethylmethylamido)zirconium", "spins": {"Zr(NEtMe)": "doublet", "Zr(NEtMe)⁺": "triplet", "Zr(NEtMe)⁻": "triplet"}, "in_ωB97M-V_eV": {"adiabatic ionisation energy, to Zr(NEtMe)⁺ (rearranged)": 5.65, "adiabatic electron affinity": 0.44}, "notes": ["Zr(NEtMe)⁺ has 1 new Zr–C contact at a bonding distance (2.57 Å) and 1 new Zr–H contact at a bonding distance (2.24 Å)."]}, {"species": "NEtMe", "name": "ethylmethylaminyl radical", "spins": {"NEtMe": "doublet", "NEtMe⁺": "singlet", "NEtMe⁻": "singlet"}, "in_ωB97M-V_eV": {"adiabatic ionisation energy, to NEtMe⁺ (rearranged)": 5.19, "adiabatic electron affinity": 0.57}, "notes": ["NEtMe⁺ has 1 stretched or broken C–H bond (1.97 Å) and 1 new N–H contact at a bonding distance (1.02 Å).", "In the search's def2-SVP, the lowest form with the neutral's bonds is a triplet 3.6 eV higher, which may not be a minimum."]}], "thresholds": [{"bond dissociation energy at 0 K": "Zr(NEtMe)2 → Zr(NEtMe) + NEtMe", "eV": {"ωB97M-V": 3.78, "PBE0-D3(BJ)": 3.88, "r²SCAN-D4": 3.84, "B2GP-PLYP-D3(BJ)": 3.89}, "agreement": "They agree on its sign, and span 0.11 eV (3% of ωB97M-V's).", "of_which_eV": {"zero-point": -0.11, "spin–orbit": -0.02}}, {"dissociative ionisation": "e⁻ + Zr(NEtMe)2 → Zr(NEtMe)⁺ (rearranged) + NEtMe + 2 e⁻", "eV": {"ωB97M-V": 9.43, "PBE0-D3(BJ)": 9.27, "r²SCAN-D4": 9.23, "B2GP-PLYP-D3(BJ)": 9.44}, "agreement": "They agree on its sign, and span 0.21 eV (2% of ωB97M-V's).", "of_which_eV": {"zero-point": -0.1, "spin–orbit": 0.0}, "dissociation_energy_of_Zr(NEtMe)2⁺_into_these_in_ωB97M-V_eV": 4.38}, {"dissociative ionisation": "e⁻ + Zr(NEtMe)2 → Zr(NEtMe) + NEtMe⁺ (rearranged) + 2 e⁻", "eV": {"ωB97M-V": 8.97, "PBE0-D3(BJ)": 9.15, "r²SCAN-D4": 9.21, "B2GP-PLYP-D3(BJ)": 9.07}, "agreement": "They agree on its sign, and span 0.24 eV (3% of ωB97M-V's).", "of_which_eV": {"zero-point": 0.02, "spin–orbit": -0.02}, "dissociation_energy_of_Zr(NEtMe)2⁺_into_these_in_ωB97M-V_eV": 3.91}, {"dissociative attachment": "e⁻ + Zr(NEtMe)2 → Zr(NEtMe)⁻ + NEtMe", "eV": {"ωB97M-V": 3.34, "PBE0-D3(BJ)": 3.32, "r²SCAN-D4": 3.23, "B2GP-PLYP-D3(BJ)": 3.56}, "agreement": "They agree on its sign, and span 0.33 eV (10% of ωB97M-V's).", "of_which_eV": {"zero-point": -0.15, "spin–orbit": 0.0}, "dissociation_energy_of_Zr(NEtMe)2⁻_into_these_in_ωB97M-V_eV": 3.7}, {"dissociative attachment": "e⁻ + Zr(NEtMe)2 → Zr(NEtMe) + NEtMe⁻", "eV": {"ωB97M-V": 3.21, "PBE0-D3(BJ)": 3.39, "r²SCAN-D4": 3.34, "B2GP-PLYP-D3(BJ)": 3.32}, "agreement": "They agree on its sign, and span 0.18 eV (6% of ωB97M-V's).", "of_which_eV": {"zero-point": -0.19, "spin–orbit": -0.02}, "dissociation_energy_of_Zr(NEtMe)2⁻_into_these_in_ωB97M-V_eV": 3.57}, {"ion pair": "e⁻ + Zr(NEtMe)2 → Zr(NEtMe)⁻ + NEtMe⁺ (rearranged) + e⁻", "eV": {"ωB97M-V": 8.53, "PBE0-D3(BJ)": 8.6, "r²SCAN-D4": 8.6, "B2GP-PLYP-D3(BJ)": 8.73}, "agreement": "They agree on its sign, and span 0.20 eV (2% of ωB97M-V's).", "of_which_eV": {"zero-point": -0.02, "spin–orbit": 0.0}}]}], "notes": ["In ωB97M-V the lowest dissociative ionisation here is e⁻ + Zr(NEtMe)2 → Zr(NEtMe) + NEtMe⁺ (rearranged) + 2 e⁻, at 8.97 eV. It's the lowest in the other methods too.", "In ωB97M-V the lowest dissociative attachment here is e⁻ + Zr(NEtMe)2 → Zr(NEtMe) + NEtMe⁻, at 3.21 eV. Another is lower in PBE0-D3(BJ) and r²SCAN-D4."]}, "structures": [{"species": "Zr(NEtMe)2", "spin": "singlet", "⟨S²⟩_in_ωB97M-V": 0.55, "spins_relaxed": ["singlet", "triplet"], "electronic_energies_of_other_low_spins_over_this_one_eV": {"triplet": {"ωB97M-V": 0.14, "PBE0-D3(BJ)": -0.01, "r²SCAN-D4": -0.03, "B2GP-PLYP-D3(BJ)": 0.04}}, "starts_relaxed": {"by the learned potential": 70, "by DFT": 6}, "in_ωB97X-D3(BJ)": {"parts": [{"part": "Zr", "count": 1, "Hirshfeld_charge_e": 0.26, "Hirshfeld_spin": 0.07}, {"part": "NEtMe", "count": 2, "distances_Å": {"Zr–N": 2.011}, "Hirshfeld_charge_e": -0.12, "Hirshfeld_spin": -0.03}], "angles_degrees": {"N–Zr–N": [127]}, "zero_point_energy_eV": 6.007, "atoms_Å": "Zr 0.000 0.000 0.000; C 0.967 3.388 0.472; C 1.990 2.563 -0.294; N 1.553 1.194 -0.456; C 2.500 0.359 -1.176; H 0.000 3.400 -0.058; H 0.802 2.968 1.477; H 1.306 4.429 0.587; H 2.171 3.021 -1.288; H 2.962 2.588 0.238; H 3.474 0.280 -0.657; H 2.682 0.718 -2.207; H 2.114 -0.681 -1.272; C -3.755 -0.746 0.326; C -2.426 -0.741 1.082; N -1.670 0.502 0.998; C -2.279 1.633 1.658; H -4.240 -1.734 0.395; H -3.597 -0.506 -0.737; H -4.453 -0.003 0.743; H -2.587 -1.027 2.140; H -1.795 -1.567 0.664; H -2.498 1.410 2.720; H -1.597 2.494 1.628; H -3.226 1.944 1.179"}}, {"species": "Zr(NEtMe)2⁺", "spin": "doublet", "⟨S²⟩_in_ωB97M-V": 0.75, "starts_relaxed": {"by the learned potential": 28, "by DFT": 2}, "in_ωB97X-D3(BJ)": {"parts": [{"part": "Zr", "count": 1, "Hirshfeld_charge_e": 0.65, "Hirshfeld_spin": 0.93}, {"part": "NEtMe", "count": 2, "distances_Å": {"Zr–N": 1.974}, "Hirshfeld_charge_e": 0.17, "Hirshfeld_spin": 0.04}], "angles_degrees": {"N–Zr–N": [122]}, "zero_point_energy_eV": 6.033, "atoms_Å": "Zr 0.000 0.000 0.000; C -2.424 0.732 0.699; C -2.296 -0.607 1.444; N -0.989 -1.218 1.198; C -0.775 -2.492 1.862; H -3.401 1.200 0.880; H -1.685 1.491 1.051; H -2.374 0.614 -0.409; H -3.106 -1.278 1.106; H -2.441 -0.426 2.524; H 0.227 -2.879 1.623; H -0.848 -2.385 2.958; H -1.518 -3.240 1.535; C 1.148 1.755 -1.585; C 2.257 0.695 -1.469; N 1.832 -0.411 -0.611; C 2.818 -1.465 -0.440; H 1.457 2.589 -2.229; H 0.908 2.234 -0.607; H 0.225 1.358 -2.071; H 2.501 0.328 -2.482; H 3.163 1.177 -1.061; H 2.420 -2.252 0.217; H 3.742 -1.072 0.017; H 3.077 -1.925 -1.409"}}, {"species": "Zr(NEtMe)2⁻", "spin": "doublet", "⟨S²⟩_in_ωB97M-V": 0.77, "spins_relaxed": ["doublet", "quartet"], "electronic_energies_of_other_low_spins_over_this_one_eV": {"quartet": {"ωB97M-V": 0.57, "PBE0-D3(BJ)": 0.35, "r²SCAN-D4": 0.29, "B2GP-PLYP-D3(BJ)": 0.51}}, "starts_relaxed": {"by the learned potential": 56, "by DFT": 6}, "in_ωB97X-D3(BJ)": {"parts": [{"part": "Zr", "count": 1, "Hirshfeld_charge_e": -0.2, "Hirshfeld_spin": 0.96}, {"part": "NEtMe", "count": 2, "distances_Å": {"Zr–N": 2.073}, "Hirshfeld_charge_e": -0.4, "Hirshfeld_spin": 0.02}], "angles_degrees": {"N–Zr–N": [131]}, "zero_point_energy_eV": 5.947, "atoms_Å": "Zr 0.000 0.000 0.000; C 1.452 3.144 0.773; C 2.261 2.367 -0.260; N 1.677 1.087 -0.550; C 2.439 0.327 -1.515; H 0.419 3.298 0.421; H 1.402 2.585 1.722; H 1.905 4.131 0.973; H 2.347 2.979 -1.188; H 3.304 2.248 0.114; H 3.468 0.094 -1.163; H 2.525 0.842 -2.497; H 1.947 -0.648 -1.714; C -2.922 2.473 1.779; C -1.818 1.507 2.232; N -1.545 0.433 1.312; C -2.563 -0.595 1.275; H -3.070 3.283 2.516; H -3.886 1.955 1.651; H -2.653 2.923 0.809; H -0.888 2.084 2.377; H -2.086 1.102 3.235; H -3.549 -0.238 0.912; H -2.256 -1.406 0.583; H -2.719 -1.071 2.268"}}], "notes_on_the_results": {"doubts": ["The methods disagree on the spin of Zr(NEtMe)2: the triplet is lower in r²SCAN-D4, by up to 0.03 eV. The relaxed Zr(NEtMe)2 is taken as the singlet in every method.", "In ωB97M-V, Zr(NEtMe)2 is a mixture of spins (⟨S²⟩ is 0.55, against 0.00 for a pure singlet), and no energy is corrected for that.", "In the reference determinant of B2GP-PLYP-D3(BJ), Zr(NEtMe)2⁻ is a mixture of spins (⟨S²⟩ is 1.06, against 0.75 for a pure doublet), which makes B2GP-PLYP-D3(BJ) less sure.", "The methods disagree on the spin of Zr(NEtMe): the quartet is lower in PBE0-D3(BJ) and r²SCAN-D4, by up to 0.09 eV. The relaxed Zr(NEtMe) is taken as the doublet in every method.", "In the reference determinant of B2GP-PLYP-D3(BJ), Zr(NEtMe)⁻ is a mixture of spins (⟨S²⟩ is 2.21, against 2.00 for a pure triplet), which makes B2GP-PLYP-D3(BJ) less sure.", "In B2GP-PLYP-D3(BJ), Zr(NEtMe)⁻ slid away from the electronic state that it started in.", "In the reference determinant of B2GP-PLYP-D3(BJ), Zr(NEtMe)2⁻ at the neutral's structure is a mixture of spins (⟨S²⟩ is 1.18, against 0.75 for a pure doublet), which makes B2GP-PLYP-D3(BJ) less sure."]}, "run_times": ["search over shapes, conformers and spins, with the learned potential OrbMol-v2, 2 runs (13 to 25 atoms): 38 to 168 s each on 4 vCPUs (AMD EPYC).", "ωB97X-D3(BJ) relaxations of a neutral species, with its vibrations, and its single points in four functionals and with spin–orbit coupling, and its ions at that structure, its Hartree–Fock orbitals and its dipole in small fields, in PySCF (25 atoms): 2,216 s on 16 vCPUs (AMD EPYC).", "search over the ions' shapes, conformers and spins, with the learned potential OrbMol-v2, 3 runs (12 to 25 atoms): 66 to 180 s each on 4 vCPUs (AMD EPYC).", "ωB97X-D3(BJ) relaxations of a cation, with its vibrations, and its single points in four functionals and with spin–orbit coupling, in PySCF (25 atoms): 1,217 s on 16 vCPUs (AMD EPYC).", "ωB97X-D3(BJ) relaxations of an anion, with its vibrations, and its single points in four functionals and with spin–orbit coupling, in PySCF (25 atoms): 3,143 s on 16 vCPUs (AMD EPYC).", "ωB97X-D3(BJ) relaxations of a neutral species, with its vibrations, and its single points in four functionals and with spin–orbit coupling, and its ions at that structure, its Hartree–Fock orbitals and its dipole in small fields, in PySCF (13 atoms): 1,454 s on 8 vCPUs (Intel Xeon).", "ωB97X-D3(BJ) relaxations of a cation, with its vibrations, and its single points in four functionals and with spin–orbit coupling, in PySCF (13 atoms): 725 s on 8 vCPUs (AMD EPYC).", "ωB97X-D3(BJ) relaxations of an anion, with its vibrations, and its single points in four functionals and with spin–orbit coupling, in PySCF (13 atoms): 1,693 s on 8 vCPUs (AMD EPYC).", "ωB97X-D3(BJ) relaxations of a neutral species, with its vibrations, and its single points in four functionals and with spin–orbit coupling, and its ions at that structure, its Hartree–Fock orbitals and its dipole in small fields, in PySCF (12 atoms): 809 s on 4 vCPUs (AMD EPYC).", "ωB97X-D3(BJ) relaxations of a cation, with its vibrations, and its single points in four functionals and with spin–orbit coupling, in PySCF (12 atoms): 528 s on 4 vCPUs (AMD EPYC).", "ωB97X-D3(BJ) relaxations of an anion, with its vibrations, and its single points in four functionals and with spin–orbit coupling, in PySCF (12 atoms): 595 s on 4 vCPUs (AMD EPYC).", "a repeat of two charges' ωB97M-V single points, for the orbital between them, in PySCF, 2 runs (25 atoms): 372 to 443 s each on 16 vCPUs (AMD EPYC)."]}